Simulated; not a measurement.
{"formula": "SrMn2F6", "space_group": "C2/m", "property": "phonon spectrum", "method": {"name": "harmonic phonons by finite displacements in r²SCAN+U", "program": "The DFT code for the forces and phonopy 4.13 for the interpolation, with our own scripts for the force constants and sums", "known_error": "In our tests of r²SCAN on magnetic insulators, mostly with a U, the highest optical frequency at Γ, without any longitudinal shift, was typically 1% from the measured one and at worst 35% (17 crystals), and the entropy, which lacks the spins' part, up to 22% too low (4)."}, "notes": ["The force constants are from frozen waves at 8 distinct wavevectors, on a superlattice that is at least 8 Å across.", "Its magnetic state has less symmetry than its space group, as has any distortion that comes with it, which can split modes, and where it makes two kinds of one named point, the softer is listed.", "The LO–TO splitting is from Born charges and ε∞ found by perturbation theory with PBEsol+U, on the crystal as relaxed in PBEsol+U, with a U of 3.9 eV on Mn, so the longitudinal modes and the highest frequency are less sure than the rest.", "The optical frequencies at Γ are without the shift of the longitudinal modes.", "On a superlattice under 10 Å across the displacements may be off by 5% or more, since it has few of the long waves on which they rest.", "The sums over the modes are given whether or not the crystal survives to each temperature, and leave out anharmonicity, thermal expansion and the spins' part.", "An instability between the calculated wavevectors could be missed, as could a weak one to a uniform strain.", "The Debye temperature is that of a Debye spectrum with the same mean frequency, and can lie far from the usual one, which rests on the sound waves.", "The dispersion's lines are in the reciprocal axes of the conventional cell, and run from Γ up to the wave that doubles the primitive cell. A point with * is interpolated, which is least sure for the lowest branches, and can make a real mode imaginary. At ζ = 0 the longitudinal modes have their shift for that direction. On a superlattice under 10 Å across, a low mode with * can be off by half or more, as one was in our test of HfVGe. The moments make some equivalent directions unlike. Each line is only one of those, and its indices don't say which.", "Wavevectors q are in the reciprocal axes of the conventional cell.", "The remaining notes are on the crystal's structure and ground state.", "In our tests on five chlorides and bromides, the gap in r²SCAN with a U was up to 1.5 eV too narrow. We have tested no fluoride, whose gap may be several eV too narrow.", "r²SCAN+U can choose the wrong magnetic order, or give one to a crystal that really has none."], "structure": {"cell": {"a": 10.799, "b": 4.085, "c": 7.48, "beta": 120.36}, "sites": [["Sr", "2a", 0, 0, 0], ["Mn", "4i", 0.1753, 0, 0.6046], ["F", "4i", 0.0174, 0, 0.6877], ["F", "4i", 0.2692, 0, 0.3973], ["F", "4i", 0.351, 0, 0.8973]], "relaxed_in": "r²SCAN+U (U = 1.7 eV on Mn)", "starting_structure": "a calculated one from the Alexandria database"}, "values": {"has_imaginary_modes": false, "highest_frequency_cm-1": 474, "optical_frequencies_at_gamma_cm-1": [65, 78, 101, 106, 131, 135, 145, 149, 171, 210, 228, 236, 242, 250, 257, 257, 307, 330, 358, 360, 389, 404, 406, 440], "highest_longitudinal_frequency_at_gamma_cm-1": 474, "frequencies_at_zone_boundary_cm-1": {"q = (1, 0, 1/2)": [22, 44, 55, 77, 95, 98, 110, 110, 154, 158, 158, 165, 185, 194, 254, 259, 259, 260, 280, 329, 333, 358, 389, 406, 419, 421, 443], "q = (1/2, 1/2, 0)": [27, 64, 83, 84, 108, 126, 126, 143, 165, 171, 173, 197, 212, 216, 231, 244, 246, 278, 283, 300, 321, 352, 353, 385, 419, 449, 452], "q = (1, 0, 0)": [35, 60, 72, 73, 81, 91, 100, 112, 144, 155, 159, 182, 184, 227, 240, 247, 252, 260, 268, 318, 324, 358, 374, 406, 421, 431, 464], "q = (1/2, 1/2, 1/2)": [39, 78, 86, 109, 114, 118, 132, 141, 149, 159, 168, 189, 213, 224, 238, 245, 250, 279, 286, 288, 312, 365, 370, 381, 404, 446, 458], "q = (0, 0, 1/2)": [64, 64, 67, 68, 77, 87, 123, 130, 136, 142, 158, 181, 186, 216, 231, 244, 254, 255, 258, 307, 357, 359, 390, 397, 406, 446, 469]}, "dispersion_cm-1": {"(ζ, 0, 0)": {"ζ = 0": [0, 0, 0, 77, 78, 101, 106, 131, 135, 145, 156, 185, 210, 235, 242, 250, 254, 257, 257, 307, 330, 358, 389, 404, 406, 440, 469], "ζ = 1/2*": [37, 42, 69, 77, 83, 92, 108, 115, 142, 148, 150, 173, 207, 221, 234, 250, 253, 260, 270, 313, 327, 358, 386, 406, 410, 436, 467], "ζ = 1": [35, 60, 72, 73, 81, 91, 100, 112, 144, 155, 159, 182, 184, 227, 240, 247, 252, 260, 268, 318, 324, 358, 374, 406, 421, 431, 464]}, "(0, ζ, 0)": {"ζ = 0": [0, 0, 0, 65, 78, 103, 106, 135, 142, 145, 149, 171, 210, 228, 235, 242, 250, 257, 307, 308, 330, 360, 389, 404, 406, 440, 456], "ζ = 1/2*": [32, 64, 85, 88, 105, 106, 140, 141, 157, 167, 188, 194, 211, 215, 235, 241, 255, 277, 285, 290, 325, 349, 365, 372, 420, 445, 456], "ζ = 1": [35, 60, 72, 73, 81, 91, 100, 112, 144, 155, 159, 182, 184, 227, 240, 247, 252, 260, 268, 318, 324, 358, 374, 406, 421, 431, 464]}, "(0, 0, ζ)": {"ζ = 0": [0, 0, 0, 78, 96, 101, 106, 131, 135, 145, 164, 172, 210, 228, 236, 242, 250, 257, 257, 307, 347, 358, 384, 404, 406, 440, 469], "ζ = 1/4*": [34, 35, 54, 77, 91, 92, 115, 130, 139, 141, 163, 169, 203, 226, 230, 244, 252, 256, 258, 307, 351, 359, 387, 401, 406, 443, 469], "ζ = 1/2": [64, 64, 67, 68, 77, 87, 123, 130, 136, 142, 158, 181, 186, 216, 231, 244, 254, 255, 258, 307, 357, 359, 390, 397, 406, 446, 469]}}, "density_of_states": {"bin_width_cm-1": 25, "percent_of_modes": [0, 4, 5, 9, 8, 7, 8, 5, 7, 8, 6, 6, 3, 2, 7, 3, 4, 5, 4]}, "mean_frequency_cm-1": 228, "mean_frequency_by_element_cm-1": {"Sr": 132, "Mn": 206, "F": 251}, "debye_temperature_of_the_mean_frequency_K": 437, "widest_gap_cm-1": 0, "zero_point_energy_meV_per_atom": 42.3, "vibrational_free_energy_meV_per_atom": {"50 K": 42, "100 K": 39, "200 K": 23, "298 K": -2, "600 K": -119, "1000 K": -333}, "vibrational_entropy_J_per_K_mol_atoms": {"50 K": 3.0, "100 K": 9.0, "200 K": 20.2, "298 K": 28.5, "600 K": 44.9, "1000 K": 57.4}, "isochoric_heat_capacity_J_per_K_mol_atoms": {"50 K": 5.5, "100 K": 12.3, "200 K": 19.5, "298 K": 22.1, "600 K": 24.2, "1000 K": 24.7}, "isochoric_specific_heat_at_298_K_J_per_g_K": 0.639, "mean_on_site_force_constant_N_per_m": {"Sr": 120, "Mn": 174, "F": 87}, "rms_displacement_along_one_axis_at_298_K_Å": {"Sr": 0.128, "Mn": 0.106, "F": 0.152}, "rms_displacement_along_one_axis_at_0_K_Å": {"Sr": 0.047, "Mn": 0.046, "F": 0.072}, "rms_displacement_by_axis_at_298_K_Å": {"Sr": {"a": 0.158, "b": 0.097, "c": 0.102}, "Mn": {"a": 0.11, "b": 0.101, "c": 0.11}, "F": {"a": 0.15, "b": 0.159, "c": 0.146}}}, "ground_state": {"method": "r²SCAN+U", "program": "dft", "energy_above_hull_meV_per_atom": 39, "magnetic_order": "antiferromagnetic"}, "notes_on_the_results": {"notes": ["The zone's boundary is listed only where a wave doubles the cell. The softest mode there has 34% of its kinetic energy on Mn, 34% on F and 32% on Sr, and moves the atoms mostly along b.", "The spectrum has no gap wider than 6 cm⁻¹.", "The forces are those of its calculated antiferromagnetic order at 0 K."]}, "run_times": {"this_property": ["r²SCAN+U single point, 136 runs (spin-polarised): from 6 s (18 atoms, 48 k-points) to 72 s (36 atoms, 24 k-points) on 16 vCPUs, summing to 53 min.", "PBEsol+U single point (18 atoms, 36 k-points, spin-polarised): 16 s on 4 vCPUs (Intel Xeon).", "PBEsol+U single point (18 atoms, 144 k-points, spin-polarised): 9 s on 16 vCPUs (AMD EPYC).", "PBEsol+U relaxation (18 atoms, 36 k-points, spin-polarised, 4 steps): 10 s on 16 vCPUs (Intel Xeon).", "PBEsol+U single point with band energies, 2 runs (18 atoms, 144 k-points, spin-polarised): 20 s (bands at 29 k-points) and 31 s (bands at 149 k-points) on 16 vCPUs (Intel Xeon).", "PBEsol+U DFPT permittivity and Born charges with their ground state (18 atoms, 36 k-points, further k-points of its own for the field's response, spin-polarised): 45 s on 16 vCPUs (Intel Xeon).", "phonopy, phonon spectrum and thermal properties from given force constants (9 atoms): 3 s on 4 vCPUs (AMD EPYC).", "phonopy, phonon density of states from given force constants (9 atoms): 2 s on 4 vCPUs (AMD EPYC).", "phonopy, phonon dispersion from given force constants (9 atoms): 2 s on 4 vCPUs (AMD EPYC).", "Together these used 15 vCPU-hours."]}}